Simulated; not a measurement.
{"subject": "A step of wet etching: the Si–O bond of Si(CH₃)₂–O in the ring Si(CH₃)₂O(SiH₂O)₃, attacked in water by water, helped by H₃PO₄, with 3 further water molecules", "context": "The cluster is a free molecule that stands for one site of a low-k organosilicate, with no lattice to hold it. The etchant is met in hot phosphoric acid. Clusters and etchants are crossed systematically, so this needn't be a workable etch, and one step's rate isn't a film's etch rate.", "cluster_smiles": "C[Si:1]1(C)O[SiH2]O[SiH2]O[SiH2][O:2]1", "etchant_smiles": "[OH2:3].OP(O)(O)=O", "numbered_atoms": "1 is the centre, 2 leaves it, and 3 or an atom like it attacks. Protons on N, O, S and halogens are free to move, so the names are of the starting forms.", "total_charge": 0, "method": {"search": "A learned potential (OrbMol-v2), with a correction for the solvent that we fitted to DFT, searched at random for the complexes, intermediates and saddles, with protons passing directly or by way of the other molecules. It kept only paths on which the named etchant breaks the named bond, though a water may bind the centre too, and which leave the cluster's other bonds whole. So an attack by another of the molecules, on another bond or on a capping group may be faster. Most of that search ran on a quicker network that we taught to copy the potential, which then refined the lowest. All structures are closed shells, so no path by way of radicals, or of the solid's own electrons and holes, was searched.", "structures_and_vibrations": "B3LYP-D4 in PySCF, in a C-PCM continuum of water with SMD's radii (but at least 2 Å for metals), then converged the lowest candidates, followed each saddle downhill to both its ends by relaxations in short steps, and gave the vibrations, by differences of its forces. Its basis is def2-SVP on H to F, and def2-TZVP on heavier atoms without the main groups' f functions, with diffuse functions on N, chalcogens and halogens. Every structure, vibration and energy here is from DFT or beyond. ", "energies": "Final energies are single points by PySCF, in the def2-TZVPD basis with density fitting, in SMD's continuum of water at 25 °C, with SMD18's radii for Br and I and at least 2 Å for each metal. Elements past Kr have def2's scalar-relativistic core potentials, and there is no other relativity, no spin–orbit coupling and no counterpoise correction. The second continuum is C-PCM, with 1.2 times the van der Waals radii (1.32 Å for H, and at least 2.4 Å for metals) and no surface tensions. The values in a vacuum are on the same structures. There most ions with two or more negative charges don't bind their last electrons, which only the basis holds in. CCSD(T) is a composite estimate of its basis limit in a vacuum, with ωB97M-V's solvation energy added: Hartree–Fock in quadruple zeta, MP2's correlation extrapolated from triple and quadruple zeta (both by PySCF), and Psi4's DLPNO-CCSD(T) less its local MP2 in triple zeta, with its normal cut-offs, but for a tight one on pairs and looser ones on triples. The bases are jun-cc-pV(n+d)Z for H, B to F and Al to Cl, cc-pwCVnZ for the d block, and aug-cc-pwCVnZ less its highest diffuse shell for the heavier p block, with core potentials from Cu on. The d block's outer cores and the heavier p block's d shells are correlated, and other cores are frozen. On 14 small reactions of ours, the local approximation was 0.014 eV (0.6% of their mean size) from canonical CCSD(T) on average, and at most 0.04 eV (3%), and bound every complex a little too weakly. ωB97M-V was repeated in def2-QZVPPD, as a check of the basis. Psi4 repeated ωB97M-V as a second code, with PCMSolver's IEF-PCM on the same spheres, in the median of five tilings. It began from PySCF's orbitals in a small basis, and took from PySCF SMD's surface tensions and any core potentials' integrals.", "charges_and_bond_orders": "Charges, Wiberg's bond orders (both in intrinsic atomic orbitals) and frontier levels are ωB97M-V's in SMD. Atoms are numbered by their lines in that point's own structure, and angles are in degrees.", "free_energies": "A free energy adds to each method's energy the zero-point and thermal terms of a rigid rotor and harmonic oscillator, with Grimme's free-rotor entropy for soft modes, at 1 mol/L. Each state is the lowest arrangement that was found for it, with no symmetry number or entropy of conformers, so values are for one bond. Changes of conformer and of hydrogen bonds, the moves of protons away from an intermediate's centre or within the reactants' and products' complexes, and a metal's uptake of water are all taken to be fast.", "barriers_and_rates": "The barrier is the largest rise in free energy along the path, from the separate reactants, their complex, or any intermediate that is reached before that rise's top. B3LYP-D4, with estimated thermal terms, judges which minima off the path are so reached. But where such a minimum seemed deep enough to raise the barrier, and its way in lay within about 30 kJ/mol of that top, ωB97M-V at 25 °C settles it for all methods. Every method's barrier is along the path that is lowest by ωB97M-V, which needn't be its own lowest. Rates are Eyring's, with no tunnelling or recrossing. The continuum is that of pure water at 25 °C at every temperature, which is a rough stand-in for a hot or concentrated bath, and its own entropy is counted in the energy. Bringing molecules together costs a gas's entropy here, so a barrier from the separate reactants probably grows too fast with temperature, by roughly 15 kJ/mol in 100 K, and these rates give no reliable activation energy."}, "known_errors": "These calculations missed their check against measurements, in every method. On 31 measured rates of molecules in water, ωB97M-V's barriers are 13 kJ/mol (17%) off on average, which is over a hundredfold in rate. It orders 49 of 53 clearly different pairs of molecules' rates rightly, but its differences are about as far off as the measured ones are large. Against 19 etch rates of Si, Ge and their compounds, each taken as one site's barrier, it's 27 kJ/mol (30%) off, and orders only 16 of 21 clear pairs rightly, so it doesn't predict selectivities. Its 22 activation energies are 30 kJ/mol (51%) too low on average. No molecule tested an oxidation, fluoride's attack on Si, or any bond of Si or Ge but Si–O, and nothing tested HfO₂, ZrO₂, a low-k film or any III–V compound but AlN. For Si–O bonds, ωB97M-V's barriers are 13 kJ/mol (19%) too high on average for four methylsiloxanes with H₃O⁺ and OH⁻, but 30 (30%) too low against six etch rates of silica. Water's own path also runs in such a bath, so a barrier above water's doesn't mean that this etchant slows the step. In our own tests, three new searches in place of the one, with an earlier and less thorough way of following them up, moved 102 barriers by 4 kJ/mol (6%) on average, 13 of them by over 10, and by at most 26. Converging and vibrating the structures again in a triple-zeta basis on every atom moved 21 smaller cases' barriers by 1.2 kJ/mol (1.4%) on average, and by at most 4. The forces leave out the grid's response. Adding it, on a finer grid, moved 34 structures' free energies by 0.3 kJ/mol on average (0.4% of a typical barrier), and by at most 3.", "separate_reactants": {"about": "The zero of every level is the cluster alone at 1 mol/L, and the etchant together with its waters at 1 mol/L, each in the continuum.", "cluster": {"centre": "Si2", "centre's_charge": 1.72, "centre's_neighbours": [{"atoms": "Si2–O10", "group": "O(Si), which leaves", "length_ang": 1.656, "bond_order": 0.71, "charge": -1.01, "hydrogen_bonds_accepted": 0}, {"atoms": "Si2–C1", "group": "CH₃", "length_ang": 1.853, "bond_order": 0.81, "charge": -0.93, "angle_from_the_leaving_atom": 109}, {"atoms": "Si2–C3", "group": "CH₃", "length_ang": 1.846, "bond_order": 0.83, "charge": -0.92, "angle_from_the_leaving_atom": 108}, {"atoms": "Si2–O4", "group": "O(Si)", "length_ang": 1.657, "bond_order": 0.71, "charge": -1.01, "hydrogen_bonds_accepted": 0, "angle_from_the_leaving_atom": 107}], "highest_filled_eV": -10.355, "lowest_empty_eV": 0.922}, "etchant_with_its_waters": {"molecules": "H₃PO₄ + 4 H₂O", "highest_filled_eV": -11.133}}, "mechanism": "direct: no adduct of the new group was found to lie on the path", "lowest_path_found": [{"point": "the reactants' complex", "molecules": "Si₄C₂H₁₂O₄ + H₃PO₄ + 4 H₂O", "free_energy_at_25_C_kJ_per_mol": {"ωB97M-V": 22.7, "PBE0-D3(BJ)": 19.3, "r²SCAN-D4": 19.7, "LC-ωPBE-D3(BJ)": 18.8, "ωB97M-V in C-PCM": 26.6}, "energy_without_thermal_terms_by_ωB97M-V_kJ_per_mol": -37.9, "centre": "Si2", "centre's_charge": 1.71, "centre's_neighbours": [{"atoms": "Si2–O10", "group": "O(Si), which leaves", "length_ang": 1.681, "bond_order": 0.67, "charge": -0.99, "hydrogen_bonds_accepted": 1}, {"atoms": "Si2–C1", "group": "CH₃", "length_ang": 1.845, "bond_order": 0.84, "charge": -0.91, "angle_from_the_leaving_atom": 107}, {"atoms": "Si2–C3", "group": "CH₃", "length_ang": 1.849, "bond_order": 0.83, "charge": -0.93, "angle_from_the_leaving_atom": 109}, {"atoms": "Si2–O4", "group": "O(Si)", "length_ang": 1.643, "bond_order": 0.73, "charge": -1.0, "hydrogen_bonds_accepted": 0, "angle_from_the_leaving_atom": 107}]}, {"point": "saddle 1", "what": "Between the two ends of its descents, Si2–O17 forms, Si2–O10 breaks, H35 moves from O14 to O10 and H37 moves from O17 to O18.", "unstable_mode_per_cm": "391i", "that_mode_mostly_changes": ["O14–H35", "O10–H35"], "free_energy_at_25_C_kJ_per_mol": {"ωB97M-V": 104.3, "PBE0-D3(BJ)": 104.3, "r²SCAN-D4": 104.6, "LC-ωPBE-D3(BJ)": 98.7, "ωB97M-V in C-PCM": 112.3}, "energy_without_thermal_terms_by_ωB97M-V_kJ_per_mol": 45.9, "centre": "Si2", "centre's_charge": 1.63, "centre's_neighbours": [{"atoms": "Si2–O10", "group": "OH(Si), which leaves", "length_ang": 1.944, "bond_order": 0.39, "charge": -0.89, "hydrogen_bonds_accepted": 0}, {"atoms": "Si2–C1", "group": "CH₃", "length_ang": 1.86, "bond_order": 0.85, "charge": -0.89, "angle_from_the_leaving_atom": 92}, {"atoms": "Si2–C3", "group": "CH₃", "length_ang": 1.861, "bond_order": 0.85, "charge": -0.89, "angle_from_the_leaving_atom": 92}, {"atoms": "Si2–O4", "group": "O(Si)", "length_ang": 1.688, "bond_order": 0.67, "charge": -0.98, "hydrogen_bonds_accepted": 1, "angle_from_the_leaving_atom": 88}, {"atoms": "Si2–O17", "group": "OH₂", "length_ang": 1.955, "bond_order": 0.38, "charge": -0.72, "hydrogen_bonds_accepted": 0, "angle_from_the_leaving_atom": 174}], "other_changing_bonds": [{"atoms": "O10–H35", "length_ang": 1.153, "bond_order": 0.46}, {"atoms": "O14–H35", "length_ang": 1.265, "bond_order": 0.36}], "other_imaginary_modes_counted_as_real_per_cm": ["61i"]}, {"point": "the products' complex", "molecules": "Si₄C₂H₁₄O₅ + H₃PO₄ + 3 H₂O", "free_energy_at_25_C_kJ_per_mol": {"ωB97M-V": 32.9, "PBE0-D3(BJ)": 25.5, "r²SCAN-D4": 25.3, "LC-ωPBE-D3(BJ)": 30.6, "ωB97M-V in C-PCM": 34.1}, "energy_without_thermal_terms_by_ωB97M-V_kJ_per_mol": -32.0, "centre": "Si2", "centre's_charge": 1.72, "centre's_neighbours": [{"atoms": "Si2–O10", "group": "OH(Si), which leaves", "length_ang": 4.259, "bond_order": 0, "charge": -0.88, "hydrogen_bonds_accepted": 1}, {"atoms": "Si2–C1", "group": "CH₃", "length_ang": 1.854, "bond_order": 0.81, "charge": -0.92}, {"atoms": "Si2–C3", "group": "CH₃", "length_ang": 1.851, "bond_order": 0.82, "charge": -0.93}, {"atoms": "Si2–O4", "group": "O(Si)", "length_ang": 1.657, "bond_order": 0.69, "charge": -1.01, "hydrogen_bonds_accepted": 0}, {"atoms": "Si2–O19", "group": "OH", "length_ang": 1.659, "bond_order": 0.75, "charge": -0.89, "hydrogen_bonds_accepted": 1}]}], "barrier": {"at_25_C_kJ_per_mol": {"ωB97M-V": 104.3, "PBE0-D3(BJ)": 104.3, "r²SCAN-D4": 104.6, "LC-ωPBE-D3(BJ)": 98.7, "ωB97M-V in C-PCM": 112.3}, "range_over_the_methods_kJ_per_mol": 13.6, "that_range_as_percent_of_ωB97M-V's_barrier": 13, "by_ωB97M-V_it_runs": "from the separate reactants to saddle 1", "its_parts_by_ωB97M-V_kJ_per_mol": {"energy_in_a_vacuum": 61.3, "the_continuum": -15.4, "zero_point_energy": 0.9, "thermal_enthalpy": 1.5, "minus_T_times_entropy": 56.1}, "the_same_rise_by_the_structures'_B3LYP-D4_kJ_per_mol": 100.5, "the_same_rise_in_repeats_kJ_per_mol": {"ωB97M-V/def2-QZVPPD": 108.6, "ωB97M-V by Psi4": 104.5}}, "rates": [{"celsius": 25, "barrier_by_ωB97M-V_kJ_per_mol": 104.3, "log10_of_the_rate_per_second_with_1_mol_per_L_of_etchant": {"ωB97M-V": -5.5, "PBE0-D3(BJ)": -5.5, "r²SCAN-D4": -5.5, "LC-ωPBE-D3(BJ)": -4.5, "ωB97M-V in C-PCM": -6.9}, "log10_of_the_dilute_rate_constant_from_the_separate_reactants_by_ωB97M-V_L_per_mol_s": -5.5}, {"celsius": 80, "barrier_by_ωB97M-V_kJ_per_mol": 115.3, "log10_of_the_rate_per_second_with_1_mol_per_L_of_etchant": {"ωB97M-V": -4.2, "PBE0-D3(BJ)": -4.2, "r²SCAN-D4": -4.2, "LC-ωPBE-D3(BJ)": -3.4, "ωB97M-V in C-PCM": -5.4}}, {"celsius": 160, "barrier_by_ωB97M-V_kJ_per_mol": 131.2, "log10_of_the_rate_per_second_with_1_mol_per_L_of_etchant": {"ωB97M-V": -2.9, "PBE0-D3(BJ)": -2.9, "r²SCAN-D4": -2.9, "LC-ωPBE-D3(BJ)": -2.2, "ωB97M-V in C-PCM": -3.8}}], "net_reaction": {"about": "That bond's reaction with the neutral reagent, between separate molecules in the continuum with no explicit water, each at 1 mol/L but for water, which is pure. Against eight measured equilibria, ωB97M-V's net reactions are 28 kJ/mol (109%) too favourable for the four in which HF replaces a borate's OH, and 6 (47%) off on average for the rest.", "smiles": "C[Si]1(C)O[SiH2]O[SiH2]O[SiH2]O1 + O >> C[Si](C)(O)O[SiH2]O[SiH2]O[SiH2]O", "free_energy_at_25_C_kJ_per_mol": {"ωB97M-V": 28.4, "PBE0-D3(BJ)": 25.8, "r²SCAN-D4": 24.9, "LC-ωPBE-D3(BJ)": 30.0, "CCSD(T)": 32.2, "ωB97M-V in C-PCM": 27.4}, "energy_without_thermal_terms_by_ωB97M-V_kJ_per_mol": -4.0}, "other_saddles_or_held_points": {"about": "These are the structures' own B3LYP-D4 energies, with no thermal terms, above the reactants' complex. None is on the paths above.", "list": [{"between": ["the reactants' complex", "an adduct"], "is_a_saddle": true, "energy_kJ_per_mol": 85.9, "changing_bonds_ang": ["Si–O 1.87", "Si–O 2.16", "O–H 1.13", "O–H 1.29"]}]}, "starts_in_the_search": 9479, "series": ["Si(CH₃)₂ in a ring of O and SiH₂, in which what changes is the ring's size", "Si(CH₃)₂–O in the ring Si(CH₃)₂O(SiH₂O)₃ with each etchant"], "structures_ang": {"the separate cluster": ["C -0.866 -1.973 -0.118", "Si -0.505 -0.448 -1.106", "C -1.063 -0.517 -2.865", "O -1.227 0.854 -0.381", "Si -1.560 1.551 1.056", "O -0.365 1.235 2.134", "Si 1.224 1.151 2.512", "O 2.022 0.245 1.409", "Si 2.450 -0.080 -0.141", "O 1.127 -0.163 -1.091", "H -1.951 -2.168 -0.083", "H -0.503 -1.863 0.917", "H -0.373 -2.853 -0.563", "H -0.570 -1.349 -3.394", "H -0.822 0.420 -3.391", "H -2.153 -0.674 -2.918", "H -2.810 0.995 1.613", "H -1.660 3.010 0.847", "H 1.346 0.486 3.823", "H 1.794 2.516 2.526", "H 3.317 1.004 -0.649", "H 3.150 -1.380 -0.139"], "the reactants' complex": ["C -1.128 2.787 1.356", "Si -1.181 1.109 2.119", "C -1.470 1.080 3.945", "O -2.338 0.218 1.366", "Si -2.984 -1.179 0.837", "O -1.846 -2.354 0.736", "Si -0.679 -3.246 1.453", "O 0.358 -2.278 2.273", "Si 1.183 -0.878 2.421", "O 0.296 0.371 1.799", "O 3.273 -2.342 -0.948", "O 0.851 -1.532 -1.001", "P 0.647 -0.122 -1.634", "O 1.261 0.959 -0.653", "O -0.906 0.009 -1.605", "O 1.277 0.078 -2.972", "O -1.778 2.222 -2.558", "O 0.341 2.342 -4.257", "O 3.880 -0.827 -3.118", "H -0.331 3.398 1.809", "H -0.940 2.718 0.273", "H -2.089 3.305 1.507", "H -0.678 1.629 4.479", "H -2.437 1.551 4.183", "H -1.493 0.045 4.326", "H -4.021 -1.610 1.801", "H -3.558 -0.980 -0.505", "H -1.296 -4.151 2.444", "H 0.043 -4.000 0.413", "H 1.418 -0.646 3.859", "H 2.440 -0.933 1.655", "H 1.823 -1.870 -0.949", "H 0.113 2.134 -5.176", "H -1.283 0.902 -1.947", "H 0.945 0.862 0.283", "H 3.633 -1.833 -1.722", "H -1.056 2.395 -3.218", "H -1.715 2.940 -1.908", "H 0.739 1.515 -3.894", "H 3.719 -1.980 -0.166", "H 4.008 -1.337 -3.933", "H 2.961 -0.470 -3.176"], "saddle 1": ["C -1.574 -1.654 0.429", "Si -0.388 -0.771 -0.700", "C 0.178 -1.455 -2.335", "O 0.136 0.759 -0.218", "Si 0.792 2.076 -0.957", "O 2.412 2.075 -0.717", "Si 3.776 1.167 -0.769", "O 3.386 -0.420 -0.840", "Si 2.726 -1.781 -0.221", "O 1.149 -1.520 0.225", "O -3.644 -1.354 -2.828", "O 0.113 1.190 2.444", "P 1.155 0.194 3.146", "O 0.922 -1.215 2.612", "O 2.576 0.593 2.515", "O 1.079 0.394 4.612", "O -1.862 0.177 -1.569", "O -3.154 1.854 -0.014", "O -2.694 1.279 2.616", "H -2.013 -0.938 1.140", "H -2.401 -2.070 -0.167", "H -1.106 -2.468 0.997", "H 0.422 -2.524 -2.238", "H 1.089 -0.938 -2.680", "H -0.583 -1.341 -3.118", "H 0.246 3.281 -0.308", "H 0.507 2.028 -2.404", "H 4.519 1.496 -2.002", "H 4.574 1.450 0.439", "H 2.778 -2.813 -1.270", "H 3.446 -2.188 1.002", "H -3.767 -2.193 -2.355", "H -3.335 -1.613 -3.711", "H 0.073 1.068 1.459", "H 1.029 -1.398 1.365", "H 2.872 1.497 2.717", "H -2.368 0.814 -0.973", "H -2.532 -0.392 -2.043", "H -2.842 2.758 -0.171", "H -2.986 1.683 0.948", "H -2.988 1.971 3.227", "H -1.719 1.246 2.715"], "the products' complex": ["C 0.468 0.500 2.364", "Si 0.821 -1.206 1.730", "C 1.851 -2.239 2.870", "O 1.581 -1.078 0.263", "Si 2.858 -0.597 -0.617", "O 3.529 0.758 0.023", "Si 3.397 2.348 0.381", "O 1.988 2.948 -0.199", "Si 0.828 2.968 -1.357", "O -0.273 1.771 -1.112", "O -2.506 1.766 0.281", "O -2.388 -0.900 -0.165", "P -2.155 -1.187 -1.619", "O -3.310 -0.672 -2.540", "O -2.086 -2.699 -1.984", "O -0.792 -0.583 -2.125", "O -4.011 1.765 -2.033", "O -0.584 -4.049 -0.398", "O -0.587 -2.042 1.460", "H 1.407 1.031 2.588", "H -0.126 0.457 3.291", "H -0.090 1.087 1.619", "H 2.007 -3.247 2.452", "H 1.365 -2.343 3.853", "H 2.838 -1.773 3.023", "H 3.904 -1.640 -0.611", "H 2.391 -0.302 -1.988", "H 3.395 2.515 1.847", "H 4.528 3.062 -0.247", "H 0.161 4.284 -1.286", "H 1.444 2.701 -2.671", "H -2.623 2.093 1.186", "H -1.053 1.894 -0.500", "H -2.527 0.777 0.322", "H -3.594 0.298 -2.375", "H -1.492 -3.272 -1.371", "H -3.634 2.393 -2.669", "H -3.547 1.944 -1.182", "H -1.019 -4.846 -0.056", "H -0.523 -3.428 0.372", "H -0.548 0.322 -1.752", "H -1.290 -1.579 0.931"]}, "run_times": ["search by a learned potential (OrbMol-v2) plus a model of solvation (42 atoms): 1,107 s on 32 vCPUs (Intel Xeon).", "convergence of saddles, with the descents to their ends, by B3LYP-D4 in C-PCM water, in PySCF, 3 runs (42 atoms): 2,039 to 4,499 s each on 16 vCPUs (AMD EPYC, Intel Xeon).", "relaxation of the lowest candidates by B3LYP-D4 in C-PCM water, in PySCF, 2 runs (42 atoms): 758 to 1,482 s each on 16 vCPUs (AMD EPYC).", "vibrations by B3LYP-D4 in C-PCM water, in PySCF, 6 runs (42 atoms): 1,271 to 2,268 s each on 32 vCPUs (AMD EPYC).", "def2-TZVPD single points in PySCF, in four functionals in SMD water, and in ωB97M-V also in C-PCM and a vacuum, 5 runs (42 atoms): 1,064 to 1,290 s each on 16 vCPUs (AMD EPYC).", "search by a learned potential (OrbMol-v2) plus a model of solvation, 3 runs (20 to 25 atoms): 303 to 636 s each on 16 vCPUs (AMD EPYC, Intel Xeon).", "relaxation of the lowest candidates by B3LYP-D4 in C-PCM water, in PySCF, 3 runs (20 to 25 atoms): 182 to 424 s each on 8 vCPUs (AMD EPYC, Intel Xeon).", "vibrations by B3LYP-D4 in C-PCM water, in PySCF, 3 runs (20 to 25 atoms): 343 to 725 s each on 16 vCPUs (AMD EPYC).", "search by a learned potential (OrbMol-v2) plus a model of solvation (3 atoms): 10 s on 4 vCPUs (AMD EPYC).", "relaxation of the lowest candidates by B3LYP-D4 in C-PCM water, in PySCF (3 atoms): 17 s on 4 vCPUs (AMD EPYC).", "vibrations by B3LYP-D4 in C-PCM water, in PySCF (3 atoms): 7 s on 4 vCPUs (AMD EPYC).", "ωB97M-V/def2-QZVPPD single point in SMD water, in PySCF, 3 runs (42 atoms): 452 to 573 s each on 60 vCPUs (Intel Xeon).", "def2-TZVPD single points in PySCF, in four functionals in SMD water, and in ωB97M-V also in C-PCM and a vacuum, 4 runs (3 to 25 atoms): 18 to 870 s each on 4 vCPUs (AMD EPYC, Intel Xeon).", "ωB97M-V/def2-QZVPPD single point in SMD water, in PySCF, 2 runs (20 to 22 atoms): 187 to 283 s each on 8 vCPUs (AMD EPYC)."]}